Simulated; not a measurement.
{"material": "YSi on F-terminated diamond(110)", "family": "contacts to diamond", "design": {"semiconductor": "diamond", "face": "(110)", "contact": "YSi", "termination": "F"}, "name": "YSi on F-terminated diamond(110)", "semiconductor": "diamond", "semiconductor_face": "(110)", "contact": "YSi", "contact_structure": "CrB type", "contact_space_group": "Cmcm", "spin": "none, so any magnetic order is left out", "terminating_element": "F", "segregated_element": null, "method": "Periodic cells of alternating semiconductor and contact, each with two interfaces and its own orientation of the contact, which takes the strain. The learned potential PET-MAD chose each cell's endings and arrangement. Our DFT code then relaxed all but the semiconductor's middle in r²SCAN (PAW, 480 eV). A barrier joins r²SCAN's Fermi level to the bulk's HSE06 band edges through the electrostatic potential in that middle, with spin–orbit coupling in the valence edge. It and the interface energy are means of the cell's two interfaces. The interface energy is against the bulk semiconductor and the strained contact, whose strain energy is the learned potential's, at the chemical potentials given, which are in the middle of any range that is left free, and against the pure element for any added atoms. That with no reservoir has each cell at the potentials that favour it least, of those that the two crystals allow. A relaxation has settled once its forces are under 0.12 eV/Å and the next step promises under 0.03 eV, or once they are under 0.35 eV/Å and two steps have gained under 0.03 eV.", "check_against_measurements": {"summary": "This method failed its comparison with measurements on such contacts. Against published hole barriers of 38 contacts on bare or terminated diamond, it was 0.62 eV off (root mean square), and 0.31 eV too high on average. The difference between two contacts or terminations was 0.66 eV off, which ties with the 0.67 eV of predicting none. Compounds and interface energies are unchecked. That comparison came before terminated faces were made to keep their order, and a rerun of most of those cases was no better. The calculated gap is 5.30 eV, against a measured 5.47 (as quoted by Baumann and Nemanich, Journal of Applied Physics 83, 2072, 1998). So these values are this method's, and aren't known to be a real contact's.", "properties": {}}, "notes": ["with one cell, the barrier is that of the arrangement found, and another search could give a different one", "the interface energy includes the added atoms' binding, against their own gas or crystal, so it can be negative", "every interface is clean and at 0 K; the search lets the outer 3 to 4 Å of each crystal mix, which for a reactive metal can take up most or all of the contact, as that may be only 11 Å thick", "the search is short and can miss the lowest arrangement, and the barriers have no image lowering or band bending", "the k-mesh is shifted to leave out the zone's centre, so states at a band's very edge aren't sampled; a negative barrier means that the Fermi level lies in the band, and its size is rough", "VASP supplied the band edges' small steps from the k-mesh to the true extrema, and the spin–orbit shift", "each face has one terminating atom for each of its outer atoms, and the search favoured arrangements that keep that layer on it under the contact"], "caution": "Some of these results are doubtful; see the notes after them.", "electron_barrier_eV": 2.87, "hole_barrier_eV": 2.42, "hse06_band_gap_eV": 5.3, "interface_energy_J_per_m2": -9.72, "interface_energy_with_no_reservoir_J_per_m2": -9.18, "values_are": "means over the cells", "cells_without_a_result": 0, "barrier_standard_error_eV": 0.23, "barrier_standard_error_is": "from the 0.23 eV by which such a contact's cells usually scatter", "chemical_potentials_against_the_elements_eV": {"C": 0.0, "Y": -0.92, "Si": -0.92}, "cells": [{"contact_face": "(021)", "contact_strains_percent": [1.7, -5.5], "area_angstrom2": 53.8, "formula": "C156F24Si16Y20", "electron_barrier_eV": 2.87, "hole_barrier_eV": 2.42, "interface_energy_J_per_m2": -9.72, "k_mesh": [6, 2, 1], "largest_force_eV_per_angstrom": 0.358, "relaxation_settled": false, "thickest_mixed_layer_angstrom": 0.0, "contact_atoms": 36, "contact_atoms_over_3.6_angstrom_from_the_semiconductors": 36, "structure_from_the_learned_potential": {"lattice_angstrom": [[2.518, 3.561, 0.0], [-10.071, 7.121, 0.0], [1.097, -2.967, 34.318]], "species": ["Y", "Y", "Y", "Y", "Si", "Si", "Si", "Si", "Y", "Y", "Y", "Y", "F", "F", "F", "F", "F", "F", "F", "F", "F", "F", "F", "F", "C", "C", "C", "C", "C", "C", "C", "C", "C", "C", "C", "C", "C", "C", "C", "C", "C", "C", "C", "C", "C", "C", "C", "C", "C", "C", "C", "C", "C", "C", "C", "C", "C", "C", "C", "C", "C", "C", "C", "C", "C", "C", "C", "C", "C", "C", "C", "C", "C", "C", "C", "C", "C", "C", "C", "C", "C", "C", "C", "C", "C", "C", "C", "C", "C", "C", "C", "C", "C", "C", "C", "C", "C", "C", "C", "C", "C", "C", "C", "C", "C", "C", "C", "C", "C", "C", "C", "C", "C", "C", "C", "C", "C", "C", "C", "C", "C", "C", "C", "C", "C", "C", "C", "C", "C", "C", "C", "C", "C", "C", "C", "C", "C", "C", "C", "C", "C", "C", "C", "C", "C", "C", "C", "C", "C", "C", "C", "C", "C", "C", "C", "C", "C", "C", "C", "C", "C", "C", "C", "C", "C", "C", "C", "C", "C", "C", "C", "C", "C", "C", "C", "C", "C", "C", "C", "C", "F", "F", "F", "F", "F", "F", "F", "F", "F", "F", "F", "F", "Y", "Y", "Y", "Y", "Si", "Si", "Si", "Si", "Y", "Y", "Y", "Y", "Si", "Si", "Si", "Si", "Y", "Y", "Y", "Y", "Si", "Si", "Si", "Si"], "cartesian_positions_angstrom": [[-2.003, 3.229, -13.47], [-5.781, 8.572, -13.456], [-4.765, 5.189, -13.288], [1.531, 3.404, -13.275], [-2.24, 6.073, -12.139], [-8.542, 7.85, -12.099], [-0.352, 4.731, -11.42], [-6.638, 6.512, -11.417], [-4.093, 7.376, -10.337], [-0.327, 2.041, -10.303], [-3.071, 3.986, -10.299], [-6.832, 9.321, -10.251], [-8.788, 8.425, -8.164], [-2.53, 6.639, -8.194], [0.024, 3.133, -8.156], [-1.237, 1.274, -8.119], [-5.052, 6.659, -8.169], [-1.24, 4.841, -8.118], [-2.472, 3.109, -8.164], [-6.29, 4.822, -8.105], [-7.586, 6.67, -8.146], [-7.533, 10.266, -8.131], [-6.3, 8.371, -8.089], [-3.808, 4.796, -8.082], [1.263, 1.804, -6.852], [-2.518, 6.198, -6.86], [-1.248, 1.814, -6.838], [-1.261, 5.37, -6.852], [0.011, 2.636, -6.846], [-7.562, 6.19, -6.848], [-7.55, 9.747, -6.834], [-6.304, 5.369, -6.837], [-5.045, 6.196, -6.849], [-3.78, 5.371, -6.83], [-2.515, 2.636, -6.852], [-6.294, 8.927, -6.821], [-8.806, 7.988, -5.658], [0.007, 3.58, -5.655], [1.268, 4.437, -5.652], [-5.038, 3.58, -5.665], [-3.781, 7.999, -5.649], [-1.25, 4.44, -5.654], [-5.035, 7.143, -5.656], [-3.783, 4.44, -5.645], [-7.55, 7.13, -5.66], [-2.516, 3.589, -5.663], [0.004, 0.014, -5.658], [-6.298, 7.992, -5.647], [-2.516, 6.226, -4.398], [-1.255, 1.786, -4.391], [-6.294, 5.345, -4.393], [0.008, 2.664, -4.4], [-8.81, 8.899, -4.399], [-2.514, 2.665, -4.402], [-5.037, 6.226, -4.398], [-1.256, 5.346, -4.396], [-7.556, 9.785, -4.398], [-3.778, 5.344, -4.397], [-6.289, 8.904, -4.394], [-7.549, 6.225, -4.397], [-7.553, 7.121, -3.147], [-6.294, 8.011, -3.147], [-2.518, 7.121, -3.147], [-3.777, 4.451, -3.147], [-5.036, 7.121, -3.147], [-3.777, 8.011, -3.147], [-2.518, 3.561, -3.147], [-1.259, 4.451, -3.147], [-7.553, 10.682, -3.147], [-8.812, 8.011, -3.147], [0.0, 3.561, -3.147], [-1.259, 0.89, -3.147], [-6.294, 8.902, -1.888], [-7.553, 6.231, -1.888], [-3.777, 5.341, -1.888], [-2.518, 6.231, -1.888], [-6.294, 5.341, -1.888], [-5.036, 6.231, -1.888], [-1.259, 5.341, -1.888], [-2.518, 2.67, -1.888], [-8.812, 8.902, -1.888], [-7.553, 9.792, -1.888], [-1.259, 1.78, -1.888], [0.0, 2.67, -1.888], [-7.553, 7.121, -0.629], [-6.294, 8.011, -0.629], [-2.518, 7.121, -0.629], [-3.777, 4.451, -0.629], [-5.036, 7.121, -0.629], [-3.777, 8.011, -0.629], [-2.518, 3.561, -0.629], [-1.259, 4.451, -0.629], [-7.553, 10.682, -0.629], [-8.812, 8.011, -0.629], [0.0, 3.561, -0.629], [1.259, 4.451, -0.629], [-6.294, 8.902, 0.629], [-7.553, 6.231, 0.629], [-3.777, 5.341, 0.629], [-2.518, 6.231, 0.629], [-6.294, 5.341, 0.629], [-5.036, 6.231, 0.629], [-1.259, 5.341, 0.629], [-2.518, 2.67, 0.629], [-8.812, 8.902, 0.629], [-7.553, 9.792, 0.629], [-1.259, 1.78, 0.629], [0.0, 2.67, 0.629], [-7.553, 7.121, 1.888], [-6.294, 8.011, 1.888], [-2.518, 7.121, 1.888], [-3.777, 4.451, 1.888], [-5.036, 7.121, 1.888], [-3.777, 8.011, 1.888], [-2.518, 3.561, 1.888], [-1.259, 4.451, 1.888], [-7.553, 10.682, 1.888], [-8.812, 8.011, 1.888], [0.0, 3.561, 1.888], [1.259, 4.451, 1.888], [-6.294, 8.902, 3.147], [-7.553, 6.231, 3.147], [-3.777, 5.341, 3.147], [-2.518, 6.231, 3.147], [-6.294, 5.341, 3.147], [-5.036, 6.231, 3.147], [-1.259, 5.341, 3.147], [-2.518, 2.67, 3.147], [-8.812, 8.902, 3.147], [-7.553, 9.792, 3.147], [-1.259, 1.78, 3.147], [0.0, 2.67, 3.147], [1.254, 4.449, 4.403], [-1.262, 4.449, 4.408], [-0.004, 3.566, 4.4], [-6.29, 8.009, 4.406], [-3.772, 8.009, 4.406], [-2.52, 3.566, 4.4], [-0.002, 0.004, 4.407], [-8.812, 8.011, 4.403], [-7.554, 7.126, 4.405], [-5.03, 7.122, 4.405], [-5.036, 3.561, 4.4], [-3.78, 4.446, 4.406], [1.258, 1.783, 5.661], [-1.261, 1.787, 5.656], [-6.298, 8.904, 5.663], [-7.554, 9.789, 5.664], [-6.293, 5.341, 5.668], [-0.002, 2.672, 5.654], [-7.552, 6.227, 5.669], [-1.263, 5.35, 5.659], [-2.522, 6.234, 5.659], [-5.036, 6.234, 5.672], [-2.519, 2.669, 5.658], [-3.777, 5.345, 5.669], [-8.812, 7.995, 6.92], [0.004, 3.584, 6.91], [-6.299, 7.994, 6.927], [1.264, 4.437, 6.916], [-0.002, 0.02, 6.932], [-2.523, 3.578, 6.922], [-3.779, 7.999, 6.931], [-5.044, 3.579, 6.924], [-5.035, 7.146, 6.937], [-1.259, 4.436, 6.92], [-7.558, 7.141, 6.937], [-3.783, 4.429, 6.937], [1.253, 1.816, 8.094], [-6.306, 8.942, 8.104], [0.004, 2.641, 8.079], [-2.518, 2.631, 8.103], [-1.254, 1.819, 8.101], [-7.561, 9.757, 8.111], [-2.521, 6.187, 8.097], [-6.299, 5.388, 8.11], [-5.033, 6.206, 8.128], [-1.261, 5.366, 8.121], [-7.569, 6.201, 8.125], [-3.78, 5.375, 8.126], [-6.318, 8.39, 9.376], [-8.835, 8.412, 9.377], [-2.514, 3.165, 9.377], [-2.487, 6.735, 9.368], [0.015, 3.185, 9.356], [-6.309, 4.87, 9.396], [-1.231, 1.327, 9.404], [-5.043, 6.701, 9.416], [-1.246, 4.894, 9.429], [-7.576, 10.248, 9.427], [-7.595, 6.689, 9.424], [-3.766, 4.904, 9.446], [0.266, 2.1, 11.505], [-3.509, 7.419, 11.544], [-6.224, 9.402, 11.567], [-2.451, 4.059, 11.61], [0.085, 4.918, 12.682], [-6.213, 6.702, 12.684], [1.974, 3.569, 13.367], [-4.33, 5.343, 13.388], [-8.092, 8.018, 14.543], [-1.799, 6.233, 14.548], [-0.778, 2.851, 14.718], [-4.558, 8.192, 14.728], [1.77, 3.717, 15.876], [-4.529, 5.499, 15.887], [-6.413, 9.502, 16.558], [-2.638, 4.16, 16.557], [-0.094, 5.029, 17.73], [-6.388, 6.81, 17.742], [-2.855, 6.985, 17.845], [0.924, 1.643, 17.839], [-6.601, 9.634, 19.027], [-2.826, 4.295, 19.024], [-4.711, 8.297, 19.703], [-0.932, 2.954, 19.684]]}, "structure_relaxed_in_r2scan": {"lattice_angstrom": [[2.518, 3.561, 0.0], [-10.071, 7.121, 0.0], [1.03, -3.318, 37.13]], "species": ["Y", "Y", "Y", "Y", "Si", "Si", "Si", "Si", "Y", "Y", "Y", "Y", "F", "F", "F", "F", "F", "F", "F", "F", "F", "F", "F", "F", "C", "C", "C", "C", "C", "C", "C", "C", "C", "C", "C", "C", "C", "C", "C", "C", "C", "C", "C", "C", "C", "C", "C", "C", "C", "C", "C", "C", "C", "C", "C", "C", "C", "C", "C", "C", "C", "C", "C", "C", "C", "C", "C", "C", "C", "C", "C", "C", "C", "C", "C", "C", "C", "C", "C", "C", "C", "C", "C", "C", "C", "C", "C", "C", "C", "C", "C", "C", "C", "C", "C", "C", "C", "C", "C", "C", "C", "C", "C", "C", "C", "C", "C", "C", "C", "C", "C", "C", "C", "C", "C", "C", "C", "C", "C", "C", "C", "C", "C", "C", "C", "C", "C", "C", "C", "C", "C", "C", "C", "C", "C", "C", "C", "C", "C", "C", "C", "C", "C", "C", "C", "C", "C", "C", "C", "C", "C", "C", "C", "C", "C", "C", "C", "C", "C", "C", "C", "C", "C", "C", "C", "C", "C", "C", "C", "C", "C", "C", "C", "C", "C", "C", "C", "C", "C", "C", "F", "F", "F", "F", "F", "F", "F", "F", "F", "F", "F", "F", "Y", "Y", "Y", "Y", "Si", "Si", "Si", "Si", "Y", "Y", "Y", "Y", "Si", "Si", "Si", "Si", "Y", "Y", "Y", "Y", "Si", "Si", "Si", "Si"], "cartesian_positions_angstrom": [[-1.878, 3.492, -14.6], [-5.612, 8.826, -14.818], [-4.592, 5.445, -14.737], [1.646, 3.671, -14.68], [-2.041, 6.304, -13.575], [-8.285, 8.028, -13.614], [-0.278, 5.015, -12.62], [-6.392, 6.744, -12.86], [-3.57, 7.699, -11.427], [-0.032, 2.169, -11.588], [-2.388, 4.429, -10.137], [-6.54, 9.462, -11.318], [-8.392, 8.098, -10.641], [-1.896, 6.637, -10.14], [-0.922, 2.93, -9.834], [-1.147, 1.056, -8.052], [-5.167, 6.911, -8.054], [-1.126, 4.715, -8.113], [-2.763, 3.274, -8.117], [-6.056, 4.756, -8.117], [-7.693, 6.936, -8.057], [-8.313, 10.709, -10.967], [-5.118, 8.426, -10.164], [-4.245, 5.536, -10.783], [1.258, 1.895, -6.752], [-2.535, 6.158, -6.819], [-1.211, 1.813, -6.9], [-1.268, 5.376, -6.846], [0.056, 2.598, -6.772], [-7.59, 6.181, -6.896], [-7.551, 9.68, -6.756], [-6.267, 5.367, -6.897], [-5.021, 6.22, -6.869], [-3.742, 5.423, -6.843], [-2.523, 2.638, -6.871], [-6.348, 8.977, -6.753], [-8.81, 7.966, -5.699], [0.01, 3.593, -5.676], [1.257, 4.467, -5.66], [-5.022, 3.585, -5.692], [-3.776, 8.006, -5.677], [-1.245, 4.437, -5.666], [-5.037, 7.132, -5.662], [-3.775, 4.441, -5.695], [-7.55, 7.105, -5.664], [-2.512, 3.572, -5.672], [0.001, 0.046, -5.696], [-6.298, 7.97, -5.675], [-2.518, 6.232, -4.407], [-1.254, 1.788, -4.404], [-6.291, 5.34, -4.41], [0.011, 2.67, -4.397], [-8.804, 8.902, -4.405], [-2.516, 2.671, -4.408], [-5.028, 6.231, -4.41], [-1.26, 5.345, -4.406], [-7.554, 9.794, -4.406], [-3.772, 5.34, -4.406], [-6.304, 8.9, -4.393], [-7.557, 6.22, -4.407], [-7.553, 7.121, -3.147], [-6.294, 8.011, -3.147], [-2.518, 7.121, -3.147], [-3.777, 4.451, -3.147], [-5.036, 7.121, -3.147], [-3.777, 8.011, -3.147], [-2.518, 3.561, -3.147], [-1.259, 4.451, -3.147], [-7.553, 10.682, -3.147], [-8.812, 8.011, -3.147], [0.0, 3.561, -3.147], [-1.259, 0.89, -3.147], [-6.294, 8.902, -1.888], [-7.553, 6.231, -1.888], [-3.777, 5.341, -1.888], [-2.518, 6.231, -1.888], [-6.294, 5.341, -1.888], [-5.036, 6.231, -1.888], [-1.259, 5.341, -1.888], [-2.518, 2.67, -1.888], [-8.812, 8.902, -1.888], [-7.553, 9.792, -1.888], [-1.259, 1.78, -1.888], [0.0, 2.67, -1.888], [-7.553, 7.121, -0.629], [-6.294, 8.011, -0.629], [-2.518, 7.121, -0.629], [-3.777, 4.451, -0.629], [-5.036, 7.121, -0.629], [-3.777, 8.011, -0.629], [-2.518, 3.561, -0.629], [-1.259, 4.451, -0.629], [-7.553, 10.682, -0.629], [-8.812, 8.011, -0.629], [0.0, 3.561, -0.629], [1.259, 4.451, -0.629], [-6.294, 8.902, 0.629], [-7.553, 6.231, 0.629], [-3.777, 5.341, 0.629], [-2.518, 6.231, 0.629], [-6.294, 5.341, 0.629], [-5.036, 6.231, 0.629], [-1.259, 5.341, 0.629], [-2.518, 2.67, 0.629], [-8.812, 8.902, 0.629], [-7.553, 9.792, 0.629], [-1.259, 1.78, 0.629], [0.0, 2.67, 0.629], [-7.553, 7.121, 1.888], [-6.294, 8.011, 1.888], [-2.518, 7.121, 1.888], [-3.777, 4.451, 1.888], [-5.036, 7.121, 1.888], [-3.777, 8.011, 1.888], [-2.518, 3.561, 1.888], [-1.259, 4.451, 1.888], [-7.553, 10.682, 1.888], [-8.812, 8.011, 1.888], [0.0, 3.561, 1.888], [1.259, 4.451, 1.888], [-6.294, 8.902, 3.147], [-7.553, 6.231, 3.147], [-3.777, 5.341, 3.147], [-2.518, 6.231, 3.147], [-6.294, 5.341, 3.147], [-5.036, 6.231, 3.147], [-1.259, 5.341, 3.147], [-2.518, 2.67, 3.147], [-8.812, 8.902, 3.147], [-7.553, 9.792, 3.147], [-1.259, 1.78, 3.147], [0.0, 2.67, 3.147], [1.259, 4.455, 4.408], [-1.258, 4.451, 4.405], [0.003, 3.562, 4.405], [-6.297, 8.009, 4.405], [-3.774, 8.011, 4.408], [-2.518, 3.562, 4.406], [-0.001, 0.005, 4.409], [-8.811, 8.011, 4.411], [-7.555, 7.118, 4.408], [-5.034, 7.122, 4.404], [-5.035, 3.563, 4.408], [-3.775, 4.449, 4.408], [1.262, 1.78, 5.67], [-1.255, 1.791, 5.669], [-6.305, 8.901, 5.658], [-7.557, 9.792, 5.665], [-6.291, 5.342, 5.668], [0.01, 2.672, 5.658], [-7.556, 6.22, 5.668], [-1.26, 5.339, 5.664], [-2.519, 6.227, 5.664], [-5.031, 6.231, 5.66], [-2.519, 2.672, 5.665], [-3.773, 5.342, 5.668], [-8.813, 7.964, 6.964], [0.01, 3.597, 6.938], [-6.304, 7.97, 6.934], [1.258, 4.47, 6.93], [-0.002, 0.044, 6.964], [-2.518, 3.552, 6.935], [-3.775, 8.008, 6.925], [-5.032, 3.586, 6.961], [-5.041, 7.139, 6.909], [-1.254, 4.428, 6.909], [-7.554, 7.1, 6.932], [-3.774, 4.421, 6.966], [1.254, 1.89, 8.024], [-6.349, 8.967, 8.026], [0.052, 2.599, 8.025], [-2.548, 2.65, 8.163], [-1.226, 1.831, 8.169], [-7.552, 9.674, 8.021], [-2.545, 6.127, 8.056], [-6.263, 5.362, 8.144], [-5.025, 6.23, 8.108], [-1.262, 5.337, 8.107], [-7.591, 6.177, 8.167], [-3.74, 5.445, 8.055], [-5.035, 8.437, 11.369], [-8.095, 7.972, 12.114], [-2.798, 3.309, 9.35], [-1.797, 6.195, 12.065], [-1.136, 3.102, 11.357], [-6.006, 4.707, 9.33], [-1.15, 1.086, 9.333], [-5.148, 6.888, 9.312], [-1.129, 4.676, 9.311], [-8.024, 10.583, 11.86], [-7.682, 6.91, 9.338], [-4.237, 5.253, 11.818], [0.226, 2.089, 12.605], [-3.569, 7.439, 12.553], [-6.326, 9.399, 12.728], [-2.532, 4.044, 12.662], [0.094, 4.871, 14.114], [-6.208, 6.639, 14.115], [1.948, 3.552, 14.881], [-4.34, 5.327, 14.849], [-8.048, 7.95, 16.024], [-1.757, 6.173, 15.998], [-0.746, 2.791, 16.089], [-4.525, 8.127, 16.076], [1.819, 3.644, 17.337], [-4.479, 5.427, 17.324], [-6.345, 9.418, 17.971], [-2.563, 4.076, 17.944], [-0.033, 4.957, 19.15], [-6.348, 6.749, 19.162], [-2.781, 6.901, 19.251], [0.996, 1.554, 19.294], [-6.578, 9.576, 20.515], [-2.755, 4.214, 20.465], [-4.646, 8.218, 21.093], [-0.839, 2.857, 21.122]]}}], "notes_on_the_results": {"notes": ["in cell 1 some or most of the terminating atoms have left the carbon, so the face is no longer as it's named", "the relaxation of cell 1 stopped before it had settled, so those values aren't a fully relaxed interface's", "the search could add or remove atoms at the chemical potentials given, as if from a reservoir, and the interface energy includes what that gained; had the two crystals been their only source, with pure elements left over, the same cells would give −9.18 J/m², or less if those elements reacted in turn"]}, "run_times": ["structure search with the learned potential PET-MAD (216 atoms): 1,394 s on 16 vCPUs (AMD EPYC).", "r²SCAN relaxation in our DFT code (216 atoms): 1,322 s on 16 vCPUs (Intel Xeon).", "r²SCAN single point in our DFT code (216 atoms): 420 s on 16 vCPUs (Intel Xeon)."]}